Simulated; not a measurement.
{"formula": "Fe2C", "space_group": "Pnnm", "property": "Bader charges", "method": {"name": "r²SCAN, with Bader's analysis of the density", "program": "our DFT code", "known_error": "In our tests on over 100 crystals, our DFT code's and VASP's mean charges of an element differed by 0.01 e in the median, and by about 0.3 e at most, in perchlorates, where our DFT code's match a calculation with all the electrons."}, "notes": ["A Bader charge is not an oxidation state: in a salt it's usually smaller, and in an alloy it also counts how the atoms share the space.", "Our own script averages the atoms' charges, and gives any maximum of the density on a bond between two like atoms of a non-metal or metalloid to those atoms.", "Electrons between the atoms, as in an electride, count as an atom's unless the density has a maximum there.", "The remaining notes are on the crystal's structure and ground state.", "r²SCAN puts the magnetic metals Cr, Fe and Co too low in energy beside many of their compounds, so one that has been made can seem unstable, most of all where that element is among its competing phases.", "r²SCAN can give a metal moments that are too large, or that the real one lacks, and can choose the wrong order."], "caution": "The crystal's structure or ground state is in some doubt; see the notes after the results.", "structure": {"cell": {"a": 4.215, "b": 4.815, "c": 2.798}, "sites": [["Fe", "4g", 0.2492, 0.3419, 0], ["C", "2a", 0, 0, 0]], "relaxed_in": "r²SCAN", "starting_structure": "a calculated one from the Materials Project"}, "values": {"mean_charges_e": {"Fe": 0.63, "C": -1.27}, "mean_basin_volumes_Å3": {"Fe": 9.8, "C": 8.7}}, "ground_state": {"method": "r²SCAN", "program": "our DFT code", "energy_above_hull_meV_per_atom": 199, "magnetic_order": "ferromagnetic", "kind_of_order_is_decided_in_this_method": false}, "notes_on_the_results": {"notes": ["The remaining notes are on the crystal's structure and ground state.", "The magnetic order is undecided, since the lowest states are too close to rank with confidence."]}, "run_times": {"this_property": ["Our DFT code, r²SCAN single point with Bader charges (6 atoms, 1,728 k-points, spin-polarised): 22 s on 16 vCPUs (AMD EPYC)."]}}